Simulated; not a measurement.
{"formula": "YGa5Al", "space_group": "P4/mmm", "property": "optical response and colour of a metal", "method": {"name": "r²SCAN", "program": "dft", "known_error": "In our tests on 21 metals, its reflectance near 633 nm missed the measured one by 4 percentage points in the median, but by 19 to 28 in copper, TiN and AuAl₂, and in an earlier test by 38 in VN."}, "notes": ["The spectrum is that of independent particles, without local fields or spin–orbit coupling. The free electrons' damping isn't calculated, but taken as 0.1 eV. The transitions between bands are smeared by 0.1 eV, and their lifetimes, which would smooth peaks and dips, are left out.", "A reflectance is a flat surface's at normal incidence, and the colour is that of its mirror reflection in daylight. They and ε are means over polarisations. The film is free-standing and has that mean ε, and the sunlight is AM1.5G. The sphere is far smaller than the wavelength, and a value for a range is a mean over photon energy.", "The lowest plasmon is taken as the first energy at which ε₁ rises through zero with an ε₂ under 2, or under 5 if that zero is sharp. The strongest peak of energy loss can lie far higher. Over 8 eV ε₁ often grazes zero, so the plasmon can be many eV wide, and another zero could have counted. Its energy hasn't been tested against measurement."], "structure": {"cell": {"a": 4.469, "c": 6.786}, "sites": [["Y", "1a", 0, 0, 0], ["Ga", "1c", 0.5, 0.5, 0], ["Ga", "4i", 0, 0.5, 0.2977], ["Al", "1b", 0, 0, 0.5]], "relaxed_in": "r²SCAN", "starting_structure": "a calculated one from the Alexandria database"}, "values": {"unscreened_plasma_energy_of_free_electrons_eV": 7.33, "polarisation_of_plasmon_and_onset": "none, as they are those of the mean ε", "lowest_plasmon_eV": 13.99, "interband_onset_eV": null, "reflectance_percent": {"450 nm": 67, "550 nm": 76, "633 nm": 78, "650 nm": 79}, "permittivity_at_633_nm": {"ε1": -24, "ε2": 22}, "interband_ε2": {"0.5 eV": 108, "0.75 eV": 62, "1 eV": 49, "1.25 eV": 45, "1.5 eV": 35, "2 eV": 21, "3 eV": 13, "5 eV": 6.4}, "plasmonic_quality_−ε1/ε2_at_633_nm": 1.1, "colour_CIELAB": {"L*": 90, "a*": 0, "b*": 6, "C*": 6}, "sunlight_absorbed_by_an_opaque_piece_percent": 22, "daylight_through_a_10_nm_film_percent": 18, "width_of_hyperbolic_range_eV": 0.0, "absorption_of_a_small_sphere_in_water_um2_per_um3": {"400 to 700 nm": 11, "700 to 1350 nm": 2.2}, "mean_interband_ε2_from_800_to_2500_nm": 56}, "ground_state": {"method": "r²SCAN", "program": "dft", "energy_above_hull_meV_per_atom": 93, "magnetic_order": "none"}, "notes_on_the_results": {"notes": ["The free electrons' plasma energy is 7.33 eV (7.3 across c and 7.4 along c). With the transitions between bands, the lowest plasmon lies at 13.99 eV, where the mean ε₁ rises through zero and ε₂, with the free electrons' part, is 0.15.", "The mean ε₂ of the transitions between bands is already over 1 at 0.3 eV, the lowest energy that is looked at, so no onset is given. A clear window, in which it stays under 1 just above the plasmon, is looked for only where the plasmon lies under 5 eV.", "At 633 nm, depending on the polarisation, it reflects 79% across c and 76% along c, a contrast of 3 points.", "The absorption of a small sphere of it in water has no strong, clear peak between 0.5 and 5 eV, but rises to 65 μm² per μm³ by 5 eV. The sphere's plasmon needs ε₁ near −3.5 and a small ε₂."]}, "run_times": {"this_property": ["r²SCAN single point with independent-particle optics (7 atoms, 490 k-points, 245-point k-mesh for the optics, 86 bands, k·p interpolation between the k-points): 33 s on 4 vCPUs (AMD EPYC)."]}}